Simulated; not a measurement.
{"formula": "RbFeCl3", "space_group": "C2/c", "property": "magnetic ground state among collinear orders", "method": {"name": "r²SCAN+U (U = 2.5 eV on Fe)", "program": "dft", "known_error": "On oxides and halides with a U in our tests, it told rightly whether a magnet has a net moment or is an antiferromagnet in 158 of 184, missed measured ordered moments by 0.3 μB on average, and gave an order to 10 of 11 that really have none. Its competing phases and elements may have used one too. Put on one zero, their energies agreed within 0.13 meV per atom in nine of ten, but about one magnetic run in fifty ended in another state."}, "notes": ["The moments are spins alone, and a site's is that within a sphere whose radius is about 0.4 of its atom's shortest bond.", "A label such as Cl2 counts that element's sites, in the structure's order.", "In our tests on five chlorides and bromides, the gap in r²SCAN with a U was up to 1.5 eV too narrow.", "With a U, an order of the d orbitals can distort a crystal far more than it really does."], "caution": "Some of these results are doubtful; see the notes after them.", "structure": {"cell": {"a": 7.06, "b": 12.34, "c": 6.044, "beta": 92.22}, "sites": [["Rb", "4e", 0, 0.3307, 0.25], ["Fe", "4a", 0, 0, 0], ["Cl", "4e", 0, 0.838, 0.25], ["Cl", "8f", 0.2425, 0.0796, 0.2731]], "relaxed_in": "r²SCAN+U (U = 2.5 eV on Fe)", "starting_structure": "a calculated one from the Materials Cloud three-dimensional crystals database, as copied in the data set Massive Atomic Diversity"}, "values": {"magnetic_order": "antiferromagnetic", "kind_of_order_is_decided_in_this_method": true, "net_moment_μB_per_formula_unit": 0.0, "site_moments_μB": {"Fe": [3.6, -3.6], "Cl2": [0.06, -0.06, 0.01, -0.01], "Cl1": [0.06, -0.06, 0.0]}, "list_of_orders": [{"order": "the ground state's order (spins opposed in half of the Fe–Fe pairs at 3.02 Å, all at 7.06 Å and half at 7.11 Å)", "energy_meV_per_magnetic_atom": -1.0}, {"order": "spins opposed in half of the Fe–Fe pairs at 3.02 Å, none at 7.06 Å and all at 7.11 Å", "energy_meV_per_magnetic_atom": -1.0}, {"order": "spins opposed in none of the Fe–Fe pairs at 3.02 Å, all at 7.06 Å and half at 7.11 Å", "energy_meV_per_magnetic_atom": -0.8}, {"order": "spins opposed in none of the Fe–Fe pairs at 3.02 Å, none at 7.06 Å and all at 7.11 Å", "energy_meV_per_magnetic_atom": -0.7}, {"order": "spins opposed in all of the Fe–Fe pairs at 3.02 Å, none at 7.06 Å and all at 7.11 Å", "energy_meV_per_magnetic_atom": -0.5}, {"order": "parallel spins", "energy_meV_per_magnetic_atom": 0}]}, "ground_state": {"method": "r²SCAN+U", "program": "dft", "energy_above_hull_meV_per_atom": 0}, "notes_on_the_results": {"notes": ["By their coarse meshes of k-points, the list's energies can be several meV off.", "The crystal's relaxation began in space group P6_3/mmc with 10 atoms in the primitive cell, and didn't keep that symmetry.", "Spins are opposed in half of the Fe–Fe pairs at 3.02 Å. The spins form (1 1 −1) layers 2.2 Å apart, two up and two down. In the usual hexagonal axes of the undistorted crystal, they are (101) layers.", "This is the lowest state found from 15 collinear starts. The list's distances and energies, per Fe, are from rougher runs with fewer k-points, on the structure relaxed from parallel spins. With the two compared states relaxed and with the full k-points, this state lies 1.1 meV per Fe below parallel spins. The list leaves out further states, from −0.4 up.", "The electrons with a U may settle in several states, and this is the lowest that a search found in this cell. The orbitals with a U have less symmetry than the starting structure, and the atoms were free to follow. A run that starts from free atoms' orbitals, with high parallel spins, ends instead in another insulating state. Before DFT's relaxation, which may have begun from a structure that a learned potential had relaxed, that lies 6 meV per atom above the lowest state that a search of the orbitals finds."]}}